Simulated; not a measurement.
{"formula": "Na2C2O4N8·3H2O", "space_group": "C2", "property": "effective masses", "method": {"name": "r²SCAN without spin–orbit coupling or phonons, as the bare bands' conductivity masses, averaged over each edge's carriers at 300 K", "program": "The DFT code and BoltzTraP2 26.3.1"}, "notes": ["A carrier's mass is the harmonic mean over directions.", "The distance to the next band is the least at one k-point, among the states within 0.1 eV of the edge.", "A density-of-states mass gives the effective density of states at 300 K, and can lie under the conductivity mass where a band isn't parabolic.", "Values are capped at 50 mₑ. A heavier mass is only rough, and the interpolation's noise can make it far too light.", "Coordinates of k are in the reciprocal axes of the conventional cell.", "The remaining notes are on the crystal's structure and ground state.", "The gap in r²SCAN is typically 20 to 30% too narrow, by our tests."], "caution": "Some of these results are doubtful; see the notes after them.", "structure": {"cell": {"a": 8.803, "b": 12.433, "c": 6.102, "beta": 129.2}, "sites": [["Na", "4c", 0.2286, 0, 0.5855], ["C", "4c", 0.1064, 0.2753, 0.4206], ["O", "2a", 0, 0.5868, 0], ["O", "4c", 0.0937, 0.9613, 0.8202], ["O", "4c", 0.1599, 0.7394, 0.8611], ["O", "4c", 0.2474, 0.1152, 0.2826], ["N", "4c", 0.0524, 0.3721, 0.4602], ["N", "4c", 0.0564, 0.1808, 0.4633], ["N", "4c", 0.2097, 0.2928, 0.3265], ["N", "4c", 0.2353, 0.7123, 0.7481], ["H", "4c", 0.0571, 0.6347, 0.9425], ["H", "4c", 0.1342, 0.8866, 0.8726], ["H", "4c", 0.1565, 1.0028, 0.9919]], "relaxed_in": "r²SCAN", "starting_structure": "a measured one from the Crystallography Open Database"}, "values": {"electron_mass_mₑ": "over 50", "electron_masses_by_direction_mₑ": {"at 5° from the normal to the bc plane": "over 50", "at 5° from c": "over 50", "along b": "over 50"}, "electron_density_of_states_mass_mₑ": 30, "effective_density_of_conduction_states_at_300_K_per_cm3": 4e+21, "conduction_bottom_at": "zone-boundary point k = (0, 1, 0)", "distance_to_the_next_conduction_band_eV": 0.55, "hole_mass_mₑ": 43, "hole_masses_by_direction_mₑ": {"at 11° from c": 23, "along b": "over 50", "at 11° from the normal to the bc plane": "over 50"}, "hole_density_of_states_mass_mₑ": 21, "effective_density_of_valence_states_at_300_K_per_cm3": 2.3e+21, "valence_top_at": "zone-boundary point k = (0, 1, 0)", "distance_to_the_next_valence_band_eV": 0.14}, "ground_state": {"method": "r²SCAN", "program": "dft", "energy_above_hull_meV_per_atom": 477, "magnetic_order": "none"}, "notes_on_the_results": {"notes": ["Electrons, whose edge lies at the zone-boundary point k = (0, 1, 0): 170 mₑ at 5° from the normal to the bc plane, 270 at 5° from c and 1300 along b, with a harmonic mean of 290. Their density-of-states mass, with all bands and valleys, is 29.6 mₑ. At the edge's own wavevector, the next band lies 0.66 eV higher. Among the states within 0.1 eV of the edge, that vertical distance falls to about 0.55 eV.", "Holes, whose edge lies at the zone-boundary point k = (0, 1, 0): 22.6 mₑ at 11° from c, 56 along b and 130 at 11° from the normal to the bc plane, with a harmonic mean of 42.8. Their density-of-states mass, with all bands and valleys, is 20.6 mₑ. At the edge's own wavevector, the next band lies 0.52 eV lower. Among the states within 0.1 eV of the edge, that vertical distance falls to about 0.14 eV.", "HSE06 puts the valence top at zone-boundary point k = (0, 0, 0.5), so the holes' masses may differ from these."], "on_the_method": {"known_error": "We have no test on bands as narrow as its electrons' and holes', whose masses depend strongly on the functional, and whose real carriers often hop as small polarons."}}, "run_times": {"this_property": ["r²SCAN single point with band energies, 4 runs (25 atoms, 36 k-points): from 15 s (bands at 145 k-points) to 36 s (bands at 320 k-points) on 16 vCPUs (AMD EPYC), summing to 1.7 min.", "BoltzTraP2, band interpolation and Boltzmann transport (25 atoms, 3 bands, 189 irreducible k-points): 5 s on 4 vCPUs (AMD EPYC).", "Together these used 28 vCPU-minutes."]}}